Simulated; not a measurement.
{"series": "X–H + NH₃ → X–NH₂ + H₂ (X is the site's own atom), at the dangling bond that H168 leaves in a stack of Si₃N₄ on the polar faces of Al₀.₂₅Ga₀.₇₅N, and in stacks of the same bonding, by the channel's share of Al", "what_changes": "the channel's share of Al", "about": "These values are gathered from the members' own records, and the series may have further members that aren't given here. A pair of members is compared in the methods that have both. The methods disagree on it if two put it in opposite orders, each by more than any stated margin, and it's otherwise too close to tell if one is within that margin. Signs are counted likewise. A percentage is null where the mean size is within the margin. Agreement between methods doesn't show that they're right.", "quantities": [{"quantity": "the barrier from the start, in eV", "methods_and_checks": ["Plane-wave PAW DFT, with waves that fade out about a cutoff of 510 eV and end at 561, the one k-point (¼, ¼, ¼) and 0.01 eV of Gaussian smearing. A learned potential proposed each route, and r²SCAN and HSE06 each relaxed its ends and its elastic band, unless a member's note says otherwise. The other hybrids are single points on HSE06's path, and the other functionals on r²SCAN's. Each member has its own lowest route, so the partner atoms can differ, as well as what the series changes. A route has a start and an end. Each is this route's own local minimum, with the reactants or the products side by side, and their lowest form can lie well under it. Against 10 measured activation energies of H₂'s reaction with dangling bonds and of the H's loss, with zero-point terms, HSE06 was 0.35 eV off on average (16% of their size). That missed our marks, but beat predicting no change between like cases. The others' mean misses were: HISS 0.36 eV (17%), r²SCAN 0.39 eV (18%). At the Si and Ge of a channel, its barriers counted from H₂ in the gas were on average 0.33 eV too low (21%), and its energies to free an H atom 0.48 eV too high (18%). Some of the measured barriers count from H₂ dissolved in the oxide, which could move that first error by 0.1 eV (6%) either way. Those are all in Si, SiGe, SiC or SiO₂, and no other material's, passivant's or step's energy was checked."], "members": [{"member": "0%: a dangling bond on Si, backed by three N, with GaN", "HSE06": 2.12, "HISS": 2.29, "r²SCAN": 2.03, "r²SCAN+rVV10": 2.01, "RPBE": 1.86}, {"member": "25%: a dangling bond on Si, backed by three N, with Al₀.₂₅Ga₀.₇₅N", "HSE06": 2.08, "HISS": 2.26, "r²SCAN": 1.98, "r²SCAN+rVV10": 1.97, "RPBE": 1.81}], "agreement": {"margin": 0.05, "all methods": {"on_each_member's_sign": {"agree": 2, "disagree": 0}, "on_each_pair's_order": {"agree": 0, "disagree": 0, "too_close_to_tell": 1}}, "HISS against HSE06": {"on_each_member's_sign": {"agree": 2, "disagree": 0}, "on_each_pair's_order": {"agree": 0, "disagree": 0, "too_close_to_tell": 1}, "mean_difference": 0.175, "mean_absolute_difference_as_percent_of_the_mean_size": 8.3, "mean_absolute_difference_in_changes_between_members_as_percent_of_their_mean_size": null}, "r²SCAN against HSE06": {"on_each_member's_sign": {"agree": 2, "disagree": 0}, "on_each_pair's_order": {"agree": 0, "disagree": 0, "too_close_to_tell": 1}, "mean_difference": -0.095, "mean_absolute_difference_as_percent_of_the_mean_size": 4.5, "mean_absolute_difference_in_changes_between_members_as_percent_of_their_mean_size": null}, "r²SCAN+rVV10 against HSE06": {"on_each_member's_sign": {"agree": 2, "disagree": 0}, "on_each_pair's_order": {"agree": 0, "disagree": 0, "too_close_to_tell": 1}, "mean_difference": -0.11, "mean_absolute_difference_as_percent_of_the_mean_size": 5.2, "mean_absolute_difference_in_changes_between_members_as_percent_of_their_mean_size": null}, "RPBE against HSE06": {"on_each_member's_sign": {"agree": 2, "disagree": 0}, "on_each_pair's_order": {"agree": 0, "disagree": 0, "too_close_to_tell": 1}, "mean_difference": -0.265, "mean_absolute_difference_as_percent_of_the_mean_size": 12.6, "mean_absolute_difference_in_changes_between_members_as_percent_of_their_mean_size": null}}}, {"quantity": "the reverse barrier, in eV", "methods_and_checks": ["Plane-wave PAW DFT, with waves that fade out about a cutoff of 510 eV and end at 561, the one k-point (¼, ¼, ¼) and 0.01 eV of Gaussian smearing. A learned potential proposed each route, and r²SCAN and HSE06 each relaxed its ends and its elastic band, unless a member's note says otherwise. The other hybrids are single points on HSE06's path, and the other functionals on r²SCAN's. Each member has its own lowest route, so the partner atoms can differ, as well as what the series changes. A route has a start and an end. Each is this route's own local minimum, with the reactants or the products side by side, and their lowest form can lie well under it. Against 10 measured activation energies of H₂'s reaction with dangling bonds and of the H's loss, with zero-point terms, HSE06 was 0.35 eV off on average (16% of their size). That missed our marks, but beat predicting no change between like cases. The others' mean misses were: HISS 0.36 eV (17%), r²SCAN 0.39 eV (18%). At the Si and Ge of a channel, its barriers counted from H₂ in the gas were on average 0.33 eV too low (21%), and its energies to free an H atom 0.48 eV too high (18%). Some of the measured barriers count from H₂ dissolved in the oxide, which could move that first error by 0.1 eV (6%) either way. Those are all in Si, SiGe, SiC or SiO₂, and no other material's, passivant's or step's energy was checked."], "members": [{"member": "0%: a dangling bond on Si, backed by three N, with GaN", "HSE06": 1.24, "HISS": 1.32, "r²SCAN": 1.19, "r²SCAN+rVV10": 1.18, "RPBE": 1.15}, {"member": "25%: a dangling bond on Si, backed by three N, with Al₀.₂₅Ga₀.₇₅N", "HSE06": 1.27, "HISS": 1.36, "r²SCAN": 1.22, "r²SCAN+rVV10": 1.21, "RPBE": 1.18}], "agreement": {"margin": 0.05, "all methods": {"on_each_member's_sign": {"agree": 2, "disagree": 0}, "on_each_pair's_order": {"agree": 0, "disagree": 0, "too_close_to_tell": 1}}, "HISS against HSE06": {"on_each_member's_sign": {"agree": 2, "disagree": 0}, "on_each_pair's_order": {"agree": 0, "disagree": 0, "too_close_to_tell": 1}, "mean_difference": 0.085, "mean_absolute_difference_as_percent_of_the_mean_size": 6.8, "mean_absolute_difference_in_changes_between_members_as_percent_of_their_mean_size": null}, "r²SCAN against HSE06": {"on_each_member's_sign": {"agree": 2, "disagree": 0}, "on_each_pair's_order": {"agree": 0, "disagree": 0, "too_close_to_tell": 1}, "mean_difference": -0.05, "mean_absolute_difference_as_percent_of_the_mean_size": 4.0, "mean_absolute_difference_in_changes_between_members_as_percent_of_their_mean_size": null}, "r²SCAN+rVV10 against HSE06": {"on_each_member's_sign": {"agree": 2, "disagree": 0}, "on_each_pair's_order": {"agree": 0, "disagree": 0, "too_close_to_tell": 1}, "mean_difference": -0.06, "mean_absolute_difference_as_percent_of_the_mean_size": 4.8, "mean_absolute_difference_in_changes_between_members_as_percent_of_their_mean_size": null}, "RPBE against HSE06": {"on_each_member's_sign": {"agree": 2, "disagree": 0}, "on_each_pair's_order": {"agree": 0, "disagree": 0, "too_close_to_tell": 1}, "mean_difference": -0.09, "mean_absolute_difference_as_percent_of_the_mean_size": 7.2, "mean_absolute_difference_in_changes_between_members_as_percent_of_their_mean_size": null}}}, {"quantity": "the reaction energy, in eV", "methods_and_checks": ["Plane-wave PAW DFT, with waves that fade out about a cutoff of 510 eV and end at 561, the one k-point (¼, ¼, ¼) and 0.01 eV of Gaussian smearing. A learned potential proposed each route, and r²SCAN and HSE06 each relaxed its ends and its elastic band, unless a member's note says otherwise. The other hybrids are single points on HSE06's path, and the other functionals on r²SCAN's. Each member has its own lowest route, so the partner atoms can differ, as well as what the series changes. A route has a start and an end. Each is this route's own local minimum, with the reactants or the products side by side, and their lowest form can lie well under it. Against 10 measured activation energies of H₂'s reaction with dangling bonds and of the H's loss, with zero-point terms, HSE06 was 0.35 eV off on average (16% of their size). That missed our marks, but beat predicting no change between like cases. The others' mean misses were: HISS 0.36 eV (17%), r²SCAN 0.39 eV (18%). At the Si and Ge of a channel, its barriers counted from H₂ in the gas were on average 0.33 eV too low (21%), and its energies to free an H atom 0.48 eV too high (18%). Some of the measured barriers count from H₂ dissolved in the oxide, which could move that first error by 0.1 eV (6%) either way. Those are all in Si, SiGe, SiC or SiO₂, and no other material's, passivant's or step's energy was checked."], "members": [{"member": "0%: a dangling bond on Si, backed by three N, with GaN", "HSE06": 0.88, "HISS": 0.97, "r²SCAN": 0.84, "r²SCAN+rVV10": 0.83, "RPBE": 0.71}, {"member": "25%: a dangling bond on Si, backed by three N, with Al₀.₂₅Ga₀.₇₅N", "HSE06": 0.81, "HISS": 0.9, "r²SCAN": 0.76, "r²SCAN+rVV10": 0.76, "RPBE": 0.63}], "agreement": {"margin": 0.05, "all methods": {"on_each_member's_sign": {"agree": 2, "disagree": 0}, "on_each_pair's_order": {"agree": 1, "disagree": 0}}, "HISS against HSE06": {"on_each_member's_sign": {"agree": 2, "disagree": 0}, "on_each_pair's_order": {"agree": 1, "disagree": 0}, "mean_difference": 0.09, "mean_absolute_difference_as_percent_of_the_mean_size": 10.7, "mean_absolute_difference_in_changes_between_members_as_percent_of_their_mean_size": 0.0}, "r²SCAN against HSE06": {"on_each_member's_sign": {"agree": 2, "disagree": 0}, "on_each_pair's_order": {"agree": 1, "disagree": 0}, "mean_difference": -0.045, "mean_absolute_difference_as_percent_of_the_mean_size": 5.3, "mean_absolute_difference_in_changes_between_members_as_percent_of_their_mean_size": 14.3}, "r²SCAN+rVV10 against HSE06": {"on_each_member's_sign": {"agree": 2, "disagree": 0}, "on_each_pair's_order": {"agree": 1, "disagree": 0}, "mean_difference": -0.05, "mean_absolute_difference_as_percent_of_the_mean_size": 5.9, "mean_absolute_difference_in_changes_between_members_as_percent_of_their_mean_size": 0.0}, "RPBE against HSE06": {"on_each_member's_sign": {"agree": 2, "disagree": 0}, "on_each_pair's_order": {"agree": 1, "disagree": 0}, "mean_difference": -0.175, "mean_absolute_difference_as_percent_of_the_mean_size": 20.7, "mean_absolute_difference_in_changes_between_members_as_percent_of_their_mean_size": 14.3}}}, {"quantity": "the top's height over the separated reactants, with the site neutral, any molecule in the gas and any carrier at the band edge of the material that each member names, in eV", "methods_and_checks": ["Plane-wave PAW DFT, with waves that fade out about a cutoff of 510 eV and end at 561, the one k-point (¼, ¼, ¼) and 0.01 eV of Gaussian smearing. A learned potential proposed each route, and r²SCAN and HSE06 each relaxed its ends and its elastic band, unless a member's note says otherwise. The other hybrids are single points on HSE06's path, and the other functionals on r²SCAN's. Each member has its own lowest route, so the partner atoms can differ, as well as what the series changes. A route has a start and an end. Each is this route's own local minimum, with the reactants or the products side by side, and their lowest form can lie well under it. Against 10 measured activation energies of H₂'s reaction with dangling bonds and of the H's loss, with zero-point terms, HSE06 was 0.35 eV off on average (16% of their size). That missed our marks, but beat predicting no change between like cases. The others' mean misses were: HISS 0.36 eV (17%), r²SCAN 0.39 eV (18%). At the Si and Ge of a channel, its barriers counted from H₂ in the gas were on average 0.33 eV too low (21%), and its energies to free an H atom 0.48 eV too high (18%). Some of the measured barriers count from H₂ dissolved in the oxide, which could move that first error by 0.1 eV (6%) either way. Those are all in Si, SiGe, SiC or SiO₂, and no other material's, passivant's or step's energy was checked."], "members": [{"member": "0%: a dangling bond on Si, backed by three N, with GaN", "HSE06": 2.53, "HISS": 2.6, "r²SCAN": 2.22, "r²SCAN+rVV10": 1.89, "RPBE": 2.97}, {"member": "25%: a dangling bond on Si, backed by three N, with Al₀.₂₅Ga₀.₇₅N", "HSE06": 2.56, "HISS": 2.63, "r²SCAN": 2.25, "r²SCAN+rVV10": 1.92, "RPBE": 3.0}], "agreement": {"margin": 0.05, "all methods": {"on_each_member's_sign": {"agree": 2, "disagree": 0}, "on_each_pair's_order": {"agree": 0, "disagree": 0, "too_close_to_tell": 1}}, "HISS against HSE06": {"on_each_member's_sign": {"agree": 2, "disagree": 0}, "on_each_pair's_order": {"agree": 0, "disagree": 0, "too_close_to_tell": 1}, "mean_difference": 0.07, "mean_absolute_difference_as_percent_of_the_mean_size": 2.8, "mean_absolute_difference_in_changes_between_members_as_percent_of_their_mean_size": null}, "r²SCAN against HSE06": {"on_each_member's_sign": {"agree": 2, "disagree": 0}, "on_each_pair's_order": {"agree": 0, "disagree": 0, "too_close_to_tell": 1}, "mean_difference": -0.31, "mean_absolute_difference_as_percent_of_the_mean_size": 12.2, "mean_absolute_difference_in_changes_between_members_as_percent_of_their_mean_size": null}, "r²SCAN+rVV10 against HSE06": {"on_each_member's_sign": {"agree": 2, "disagree": 0}, "on_each_pair's_order": {"agree": 0, "disagree": 0, "too_close_to_tell": 1}, "mean_difference": -0.64, "mean_absolute_difference_as_percent_of_the_mean_size": 25.1, "mean_absolute_difference_in_changes_between_members_as_percent_of_their_mean_size": null}, "RPBE against HSE06": {"on_each_member's_sign": {"agree": 2, "disagree": 0}, "on_each_pair's_order": {"agree": 0, "disagree": 0, "too_close_to_tell": 1}, "mean_difference": 0.44, "mean_absolute_difference_as_percent_of_the_mean_size": 17.3, "mean_absolute_difference_in_changes_between_members_as_percent_of_their_mean_size": null}}}]}